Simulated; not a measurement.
{"formula": "Hg3O2(SO4)", "space_group": "P3_121", "property": "band gap", "method": {"name": "HSE06, without phonons or spin–orbit coupling, but for the values that name the coupling", "program": "dft", "known_error": "In our tests on 150 semiconductors to which it gave 1 to 4 eV, HSE06 missed the measured gap by 0.3 eV on average, and was up to about 1 eV too narrow in ionic ones."}, "notes": ["The change that spin–orbit coupling makes to the gap is from HSE06 made self-consistent with it.", "In our tests on 16 gaps under 4 eV, HSE06 with the coupling was 0.2 eV narrower than measured on average, and it can be 1 eV narrower in an ionic crystal."], "values": {"band_gap_eV": 2.16, "gap_type": "indirect", "valence_top_at": "L", "conduction_bottom_at": "Γ", "least_direct_gap_eV": 2.36, "least_direct_gap_at": "Γ", "band_gap_with_spin_orbit_eV": 2.11, "least_direct_gap_with_spin_orbit_eV": 2.29}, "structure": {"cell": {"a": 7.06, "c": 10.008}, "sites": [["Hg", "3a", 0.2933, 0, "1/3"], ["Hg", "6c", 0.1916, 0.6843, 0.0173], ["S", "3a", 0.7711, 0, "1/3"], ["O", "6c", 0.0302, 0.1912, 0.9281], ["O", "6c", 0.1129, 0.7036, 0.7657], ["O", "6c", 0.1507, 0.6725, 0.285]], "relaxed_in": "r²SCAN+rVV10", "starting_structure": "a calculated one from the Materials Project"}, "ground_state": {"method": "r²SCAN+rVV10", "program": "dft", "energy_above_hull_meV_per_atom": 0, "band_gap_eV": 1.02, "band_gap_with_spin_orbit_eV": 0.98, "magnetic_order": "none"}, "run_times": {"this_property": ["HSE06 single point with band energies, 2 runs (30 atoms): 35 s (18 k-points, bands at 1 k-point) and 2.4 min (36 k-points, bands at 3 k-points) on 16 vCPUs.", "HSE06+SOC single point with band energies (30 atoms, 18 k-points, bands at 1 k-point): 3.4 min on 32 vCPUs (AMD EPYC).", "Together these used 2.6 vCPU-hours."]}}